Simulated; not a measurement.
{"material": "amorphous Zr₅₈Ti₂₆Si₁₁Hf₅ oxide", "family": "amorphous high-κ oxides", "design": {"base": "Zr", "second": "Si", "second_percent": 11, "third": "Ti", "third_percent": 26, "fourth": "Hf", "fourth_percent": 5, "nitrogen": 0}, "nominal_atomic_percent": {"Hf": 1.67, "O": 66.67, "Si": 3.67, "Ti": 8.67, "Zr": 19.33}, "method": "One cell of this glass, which learned potentials quenched from the melt and DFT then relaxed. One cell's values scatter about the glass's. Springs kept the hot anions from pairing. So fast a quench leaves more disorder than a real glass has, and the composition may really crystallise or unmix. VASP then calculated the cells in r²SCAN+rVV10 at one k-point, without spin. A cell counts as relaxed if no force is over 0.15 eV/Å. A learned potential proposes how the ions follow a strain or a field, and directions in which it slides are pinned. That can leave one cell's modulus a fifth too high. The moduli are Voigt's averages, an upper bound. Neighbours are counted within 1.32 times the cation's usual distance to its three nearest anions, and their means are over the cations. The mean bond length averages each kind of bond's median. The formation energy is from the elements' crystals and molecules, whose runs had their own cutoff and k-meshes, with no correction. The electrons' responses are plain r²SCAN's. The spectrum is of independent electrons on a finer mesh, with the empty bands raised by HSE06's shift. Tauc's line is fitted where α is 30,000 to 200,000 per cm, and no gap is given where it ends well below the cells' lowest transitions. The index is at 633 nm, from ε∞ in a finite field, with that spectrum's dispersion.", "check_against_measurements": {"summary": "Against measurements on dense films and bulk glasses of oxides and oxynitrides, this method's mean error, and its root-mean-square error in a change, were: density 1% low and 5% (45 cases); Young's modulus 18% low and 21% (29 cases); index 1% high and 3% (34 cases); dielectric constant κ 3% low and 37% (76 cases); Tauc gap 13% low and 23% (31 cases, and 1 with no value). Over amorphous materials of all sorts, they were 1% high and 2% for 50 bond lengths, and 1% high and 13% for 53 coordination numbers. No formation energy or thermal conductivity was compared.", "properties": {"density": {"bar": "met", "least_change_taken_as_resolved": "12%"}, "Young's modulus": {"bar": "missed, with an error in a change of 21% (23% among films), against a bar of 11% and 64% for predicting no change", "least_change_taken_as_resolved": "26%"}, "refractive index": {"bar": "missed, with an error in a change of 4.1% among films, against a bar of 3.5% and 19% for predicting no change", "least_change_taken_as_resolved": "7%"}, "dielectric constant κ": {"bar": "missed, with an error in a change of 37% (45% among films), against a bar of 15% and 90% for predicting no change", "least_change_taken_as_resolved": "57%"}, "Tauc gap": {"bar": "missed, with an error in a change of 23%, against a bar of 9% and 39% for predicting no change", "least_change_taken_as_resolved": "26%"}, "mean bond length": {"bar": "missed, with an error in a change of 2.7% among films, against a bar of 2% and 22% for predicting no change", "least_change_taken_as_resolved": "4%"}, "mean coordination number": {"bar": "missed, with an error in a change of 13% (15% among films), against a bar of 10% and 69% for predicting no change", "least_change_taken_as_resolved": "17%"}}}, "known_limit": "In the comparison with measurements, five of nine films with much La or Zr had a calculated κ of 1.6 to 1.8 times the measured one, though two of LaLuO₃ had a third too little. So a rise in κ that comes from adding either may not be real.", "atoms_in_the_cell": {"Hf": 2, "O": 66, "Si": 4, "Ti": 8, "Zr": 19}, "density_g_per_cm3": 5.067, "youngs_modulus_gpa": 133.091, "mean_coordination": 6.061, "mean_bond_length_angstrom": 2.05, "formation_energy_ev_per_atom": -3.485, "static_dielectric_constant": 21.302, "refractive_index": 2.162, "tauc_gap_ev": 4.494, "bulk_modulus_gpa": 118.245, "shear_modulus_gpa": 50.705, "electronic_dielectric_constant": 4.499, "hse06_gap_between_levels_at_gamma_ev": 4.603, "failures": [], "structure_from_the_learned_potential": {"cubic_cell_side_angstrom": 10.608, "positions_angstrom": {"Hf": [[0.61, 6.117, 4.055], [5.581, 8.434, 8.962]], "O": [[7.499, 7.377, 2.674], [8.807, 4.984, 0.323], [4.756, 4.011, 3.923], [2.184, 5.589, 0.299], [0.856, 9.011, 2.205], [0.829, 4.008, 4.509], [9.971, 1.109, 7.739], [3.675, 1.146, 7.342], [1.747, 2.378, 9.76], [7.918, 5.529, 7.758], [5.49, 8.925, 3.478], [9.895, 3.898, 7.206], [7.048, 1.882, 0.476], [9.22, 5.414, 3.8], [2.296, 6.272, 2.891], [4.813, 4.069, 0.964], [1.33, 10.366, 8.597], [10.528, 5.894, 9.349], [8.762, 7.634, 0.513], [4.829, 2.099, 9.294], [0.702, 0.328, 0.537], [3.041, 8.253, 1.413], [8.646, 9.954, 2.136], [6.007, 10.493, 8.897], [0.985, 8.149, 10.267], [7.083, 2.878, 7.922], [8.038, 7.125, 5.568], [10.572, 6.405, 1.975], [1.678, 4.441, 8.374], [4.321, 4.728, 8.951], [4.221, 0.824, 1.857], [1.797, 10.582, 5.865], [6.617, 0.48, 3.012], [1.441, 0.943, 2.987], [2.027, 7.814, 4.887], [3.063, 9.737, 3.554], [9.926, 9.155, 6.216], [6.559, 4.709, 5.673], [7.152, 8.686, 7.589], [4.728, 3.479, 6.736], [9.73, 2.675, 9.882], [3.485, 1.685, 4.764], [6.092, 2.024, 5.083], [10.6, 5.954, 6.017], [3.868, 7.63, 9.717], [3.448, 10.283, 10.26], [10.151, 7.996, 4.06], [4.904, 6.411, 2.009], [10.038, 0.669, 4.463], [7.761, 0.699, 6.686], [6.31, 6.51, 9.72], [7.849, 9.413, 4.685], [1.853, 2.599, 6.664], [0.163, 3.401, 1.563], [4.624, 7.191, 5.042], [5.287, 6.931, 7.321], [8.601, 2.875, 5.433], [1.648, 7.616, 7.923], [8.806, 2.234, 2.853], [3.897, 9.008, 7.692], [9.317, 10.361, 9.742], [9.568, 7.943, 8.532], [7.341, 4.555, 2.193], [6.154, 9.356, 0.595], [5.42, 10.218, 5.802], [2.607, 5.391, 6.152]], "Si": [[9.018, 8.346, 5.133], [2.655, 1.292, 6.071], [0.424, 7.366, 8.919], [5.475, 3.525, 5.264]], "Ti": [[5.511, 4.727, 2.41], [8.596, 6.114, 2.122], [1.097, 4.39, 6.593], [1.576, 7.051, 1.312], [8.76, 2.417, 7.265], [0.314, 1.028, 9.471], [2.646, 9.195, 9.015], [6.954, 9.203, 2.244]], "Zr": [[4.773, 0.395, 3.896], [3.7, 7.765, 3.329], [3.21, 2.979, 8.407], [8.493, 3.027, 1.031], [0.905, 9.795, 4.294], [0.196, 2.438, 3.369], [5.776, 1.247, 7.414], [3.138, 7.221, 6.508], [4.238, 5.873, 0.026], [8.713, 5.044, 5.802], [5.955, 5.035, 7.735], [9.911, 9.33, 0.822], [8.028, 1.027, 4.418], [6.193, 8.359, 5.672], [5.416, 0.813, 0.141], [2.453, 10.353, 1.536], [8.888, 9.877, 7.803], [8.407, 6.411, 9.556], [0.586, 4.095, 10.23]]}}, "structure_relaxed_by_dft": {"cubic_cell_side_angstrom": 10.607, "positions_angstrom": {"Hf": [[0.618, 6.121, 4.062], [5.571, 8.444, 8.954]], "O": [[7.491, 7.375, 2.698], [8.789, 4.995, 0.319], [4.741, 4.013, 3.909], [2.193, 5.582, 0.297], [0.862, 8.997, 2.202], [0.823, 4.029, 4.516], [9.964, 1.112, 7.757], [3.671, 1.144, 7.344], [1.745, 2.377, 9.764], [7.912, 5.536, 7.757], [5.488, 8.927, 3.471], [9.891, 3.897, 7.214], [7.059, 1.88, 0.476], [9.225, 5.423, 3.804], [2.296, 6.268, 2.888], [4.837, 4.07, 0.945], [1.309, 10.357, 8.602], [10.519, 5.893, 9.346], [8.748, 7.629, 0.533], [4.826, 2.097, 9.293], [0.707, 0.319, 0.54], [3.047, 8.252, 1.405], [8.655, 9.943, 2.146], [6.023, 10.499, 8.89], [0.98, 8.139, 10.265], [7.072, 2.892, 7.903], [8.032, 7.122, 5.563], [10.572, 6.41, 1.97], [1.668, 4.438, 8.38], [4.315, 4.722, 8.944], [4.223, 0.826, 1.856], [1.788, 10.573, 5.869], [6.624, 0.473, 3.016], [1.443, 0.935, 2.978], [2.033, 7.803, 4.879], [3.063, 9.737, 3.554], [9.907, 9.154, 6.238], [6.549, 4.707, 5.665], [7.142, 8.674, 7.588], [4.717, 3.476, 6.732], [9.738, 2.676, 9.897], [3.484, 1.68, 4.77], [6.09, 2.024, 5.082], [10.597, 5.955, 6.024], [3.859, 7.623, 9.69], [3.464, 10.268, 10.247], [10.151, 7.995, 4.067], [4.897, 6.407, 2.005], [10.047, 0.667, 4.464], [7.767, 0.707, 6.682], [6.298, 6.523, 9.722], [7.852, 9.413, 4.683], [1.845, 2.598, 6.666], [0.164, 3.42, 1.578], [4.63, 7.179, 5.031], [5.278, 6.93, 7.315], [8.611, 2.881, 5.427], [1.648, 7.615, 7.915], [8.815, 2.224, 2.854], [3.899, 9.025, 7.687], [9.309, 10.362, 9.762], [9.563, 7.953, 8.544], [7.346, 4.557, 2.207], [6.154, 9.353, 0.599], [5.424, 10.213, 5.802], [2.606, 5.394, 6.164]], "Si": [[9.018, 8.346, 5.14], [2.645, 1.286, 6.075], [0.424, 7.362, 8.91], [5.457, 3.521, 5.253]], "Ti": [[5.518, 4.73, 2.403], [8.6, 6.126, 2.129], [1.091, 4.395, 6.602], [1.58, 7.048, 1.316], [8.758, 2.419, 7.262], [0.308, 1.042, 9.485], [2.641, 9.204, 9.004], [6.961, 9.2, 2.244]], "Zr": [[4.774, 0.393, 3.892], [3.708, 7.76, 3.325], [3.214, 2.977, 8.404], [8.499, 3.033, 1.039], [0.917, 9.787, 4.282], [0.211, 2.441, 3.373], [5.773, 1.242, 7.392], [3.154, 7.223, 6.513], [4.248, 5.881, 0.013], [8.705, 5.041, 5.8], [5.954, 5.024, 7.726], [9.915, 9.317, 0.827], [8.04, 1.024, 4.415], [6.2, 8.348, 5.664], [5.423, 0.82, 0.134], [2.466, 10.352, 1.533], [8.877, 9.882, 7.821], [8.399, 6.422, 9.553], [0.604, 4.107, 10.237]]}}, "run_times": ["melt and quench on the learned potential PET-MAD-S 1.6 (with VASP's single points, to correct its pressure), 6 runs (99 to 102 atoms): 6,807 to 7,824 s each on 4 vCPUs (AMD EPYC).", "r²SCAN+rVV10 relaxation in VASP, 6 runs (99 to 102 atoms): 439 to 1,192 s each on 16 vCPUs (AMD EPYC).", "r²SCAN response to a field in VASP, 4 runs (99 to 102 atoms): 1,047 to 2,286 s each on 16 vCPUs (AMD EPYC, Intel Xeon).", "r²SCAN+rVV10 force constants in VASP, 4 runs (99 to 102 atoms): 703 to 932 s each on 16 vCPUs (AMD EPYC, Intel Xeon).", "r²SCAN+rVV10 elastic constants in VASP, 6 runs (99 to 102 atoms): 886 to 1,929 s each on 16 vCPUs (AMD EPYC, Intel Xeon).", "HSE06 levels in VASP, 4 runs (99 to 102 atoms): 291 to 383 s each on 16 vCPUs (AMD EPYC).", "r²SCAN optical spectrum in VASP, 4 runs (99 to 102 atoms): 557 to 1,411 s each on 16 vCPUs (AMD EPYC, Intel Xeon)."]}